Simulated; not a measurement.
{"formula": "ScPd2", "space_group": "C2/m", "property": "plasma frequency and Fermi velocity", "method": {"name": "r²SCAN", "program": "The DFT code and BoltzTraP2 26.3.1", "known_error": "In our tests on 28 metals, its plasma frequencies missed the measured ones by 13% in the median and were mostly too high, most of all in the magnets Fe and FeSn, at 1.7 and 2.6 times the measured."}, "notes": ["BoltzTraP2 interpolated the bands from 580 irreducible k-points. The sums over the Fermi surface are at 300 K, without spin–orbit coupling. The plasma frequency is Drude's, unscreened. All electrons are taken to have one mean free path λ, which isn't calculated. Correlations that make electrons heavier are left out."], "structure": {"cell": {"a": 8.861, "b": 4.093, "c": 5.581, "beta": 103.58}, "sites": [["Sc", "4i", 0.3568, 0, 0.2028], ["Pd", "2a", 0, 0, 0], ["Pd", "2c", 0, 0, 0.5], ["Pd", "4i", 0.3242, 0, 0.6864]], "relaxed_in": "r²SCAN", "starting_structure": "a calculated one from the Alexandria database"}, "values": {"plasma_frequency_eV": 4.18, "rms_fermi_velocity_1e5_m_per_s": 5.11, "resistivity_times_mean_free_path_1e-16_ohm_m2": 15.7, "lowest_plasma_frequency_eV": 3.92, "highest_plasma_frequency_eV": 4.6, "resistivity_times_mean_free_path_along_best_axis_1e-16_ohm_m2": 13.2, "resistivity_times_mean_free_path_along_worst_axis_1e-16_ohm_m2": 17.7}, "ground_state": {"method": "r²SCAN", "program": "dft", "energy_above_hull_meV_per_atom": 9, "magnetic_order": "none"}, "notes_on_the_results": {"notes": ["The plasma frequency is 4.60 eV along [10−1], 4.00 along b and 3.92 at 26° from [101], with a root mean square of 4.18. On their own k-mesh, these sums have 0.42 states per eV and atom at the Fermi level.", "The resistivity times λ is 13.2 × 10⁻¹⁶ Ω m² along [10−1], 17.0 along b and 17.7 at 25° from [101], with a harmonic mean of 15.7.", "The remaining notes are on the crystal's structure and ground state.", "Another structure of this formula, one from Alexandria in space group Pnma, lies 8 meV per atom below the crystal."]}, "run_times": {"this_property": ["r²SCAN single point with band energies (6 atoms, 480 k-points, bands at 224 k-points): 23 s on 4 vCPUs (AMD EPYC).", "r²SCAN single point with band energies, 2 runs (6 atoms, 480 k-points): 10 s (bands at 320 k-points) and 15 s (bands at 580 k-points) on 16 vCPUs (AMD EPYC).", "BoltzTraP2, band interpolation and Boltzmann transport, 2 runs (6 atoms, 3 bands): 6 s (224 irreducible k-points) and 7 s (580 irreducible k-points) on 4 vCPUs (AMD EPYC).", "Together these used 9.1 vCPU-minutes."]}}